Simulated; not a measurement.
{"material": "amorphous Sn₄₃Ga₃₄Zn₂₃ oxide", "family": "amorphous oxide semiconductors", "design": {"base": "Sn", "second": "Zn", "second_percent": 23, "third": "Ga", "third_percent": 34, "fourth": null, "fourth_percent": 0}, "nominal_atomic_percent": {"Ga": 13.08, "O": 61.54, "Sn": 16.54, "Zn": 8.85}, "method": "One cell of this glass, which learned potentials quenched from the melt and DFT then relaxed. One cell's values scatter about the glass's. Springs kept the hot anions from pairing. So fast a quench leaves more disorder than a real glass has, and the composition may really crystallise or unmix. VASP then calculated the cells in r²SCAN+rVV10 at one k-point, without spin. A cell counts as relaxed if no force is over 0.15 eV/Å. A learned potential proposes how the ions follow a strain or a field, and directions in which it slides are pinned. That can leave one cell's modulus a fifth too high. The moduli are Voigt's averages, an upper bound. Neighbours are counted within 1.32 times the cation's usual distance to its three nearest anions, and their means are over the cations. The mean bond length averages each kind of bond's median. The formation energy is from the elements' crystals and molecules, whose runs had their own cutoff and k-meshes, with no correction. The electrons' responses are plain r²SCAN's. The spectrum is of independent electrons on a finer mesh, with the empty bands raised by HSE06's shift. Tauc's line is fitted where α is 30,000 to 200,000 per cm, and no gap is given where it ends well below the cells' lowest transitions. The index is at 633 nm, from ε∞ in a finite field, with that spectrum's dispersion.", "check_against_measurements": {"summary": "Against measurements on dense films and bulk glasses of oxides and oxynitrides, this method's mean error, and its root-mean-square error in a change, were: density 1% low and 5% (45 cases); Young's modulus 18% low and 21% (29 cases); index 1% high and 3% (34 cases); dielectric constant κ 3% low and 37% (76 cases); Tauc gap 13% low and 23% (31 cases, and 1 with no value). Over amorphous materials of all sorts, they were 1% high and 2% for 50 bond lengths, and 1% high and 13% for 53 coordination numbers. No formation energy or thermal conductivity was compared.", "properties": {"density": {"bar": "met", "least_change_taken_as_resolved": "12%"}, "Young's modulus": {"bar": "missed, with an error in a change of 21% (23% among films), against a bar of 11% and 64% for predicting no change", "least_change_taken_as_resolved": "26%"}, "refractive index": {"bar": "missed, with an error in a change of 4.1% among films, against a bar of 3.5% and 19% for predicting no change", "least_change_taken_as_resolved": "7%"}, "dielectric constant κ": {"bar": "missed, with an error in a change of 37% (45% among films), against a bar of 15% and 90% for predicting no change", "least_change_taken_as_resolved": "57%"}, "mean bond length": {"bar": "missed, with an error in a change of 2.7% among films, against a bar of 2% and 22% for predicting no change", "least_change_taken_as_resolved": "4%"}, "mean coordination number": {"bar": "missed, with an error in a change of 13% (15% among films), against a bar of 10% and 69% for predicting no change", "least_change_taken_as_resolved": "17%"}}}, "atoms_in_the_cell": {"Ga": 14, "O": 62, "Sn": 16, "Zn": 9}, "density_g_per_cm3": 5.931, "youngs_modulus_gpa": 121.65, "mean_coordination": 5.128, "mean_bond_length_angstrom": 1.991, "formation_energy_ev_per_atom": -1.796, "bulk_modulus_gpa": 101.66, "shear_modulus_gpa": 46.768, "failures": [], "structure_from_the_learned_potential": {"cubic_cell_side_angstrom": 10.787, "positions_angstrom": {"Ga": [[8.354, 0.209, 10.344], [5.615, 6.358, 4.144], [0.301, 9.268, 3.286], [2.873, 3.692, 6.19], [6.09, 10.205, 8.356], [6.043, 8.892, 5.617], [0.906, 0.753, 9.312], [0.945, 3.931, 8.347], [2.713, 6.223, 9.844], [9.967, 6.444, 7.069], [7.986, 0.913, 5.664], [4.507, 4.17, 8.867], [10.006, 2.902, 10.663], [1.542, 2.944, 2.685]], "O": [[1.31, 10.324, 4.568], [0.383, 2.304, 4.046], [2.472, 5.492, 5.748], [4.507, 2.588, 10.242], [1.788, 0.638, 0.26], [4.409, 7.625, 5.042], [7.595, 9.875, 5.608], [9.944, 0.157, 9.453], [2.924, 1.91, 5.398], [7.641, 9.469, 9.09], [4.966, 5.711, 7.67], [10.506, 5.319, 8.431], [4.301, 0.024, 8.057], [8.407, 3.303, 3.198], [1.546, 7.763, 3.835], [0.038, 2.805, 1.576], [10.383, 5.726, 2.643], [7.849, 0.783, 3.658], [4.854, 6.634, 2.466], [6.887, 7.314, 5.187], [1.377, 9.498, 9.446], [10.153, 8.235, 7.157], [9.423, 4.741, 0.18], [3.353, 9.623, 2.696], [6.492, 3.811, 9.128], [5.653, 8.548, 7.412], [1.522, 0.532, 7.561], [10.219, 5.95, 5.324], [9.488, 8.564, 3.975], [5.61, 1.384, 1.594], [4.083, 10.124, 0.307], [8.122, 9.749, 0.885], [3.13, 7.658, 0.732], [1.415, 5.766, 0.294], [6.727, 4.34, 1.118], [1.081, 3.23, 6.647], [5.666, 2.008, 4.697], [7.455, 5.507, 3.673], [6.528, 0.869, 7.075], [0.533, 8.581, 1.487], [3.094, 2.138, 2.355], [6.182, 9.412, 2.926], [2.16, 4.697, 3.046], [2.596, 4.741, 8.546], [8.517, 6.951, 1.434], [7.968, 2.793, 6.052], [6.818, 1.033, 9.67], [7.242, 6.374, 9.62], [4.287, 3.085, 7.272], [10.159, 10.691, 2.5], [8.202, 5.806, 7.244], [0.752, 2.634, 9.63], [4.142, 5.243, 10.565], [5.925, 7.879, 0.256], [9.808, 0.55, 5.928], [2.988, 7.539, 8.664], [5.242, 4.708, 4.854], [9.768, 7.624, 10.004], [8.539, 1.886, 0.713], [2.502, 8.571, 6.429], [4.73, 10.355, 5.076], [8.985, 2.998, 8.987]], "Sn": [[3.668, 1.297, 0.702], [8.458, 4.972, 2.017], [4.572, 1.247, 6.437], [6.483, 2.602, 0.112], [7.852, 8.085, 10.589], [1.041, 5.883, 4.196], [5.801, 0.532, 3.385], [4.771, 8.57, 1.658], [0.923, 1.276, 5.767], [3.574, 6.893, 6.876], [2.113, 9.384, 0.499], [8.471, 4.913, 9.045], [10.582, 6.755, 0.85], [6.912, 3.7, 4.655], [9.562, 1.722, 2.771], [2.957, 9.114, 4.588]], "Zn": [[6.58, 6.818, 7.645], [3.156, 5.762, 1.678], [7.38, 2.371, 8.018], [10.328, 9.093, 8.84], [8.649, 6.881, 4.473], [9.484, 9.381, 5.832], [8.315, 9.644, 2.799], [5.832, 5.92, 0.292], [2.724, 9.622, 8.033]]}}, "structure_relaxed_by_dft": {"cubic_cell_side_angstrom": 10.765, "positions_angstrom": {"Ga": [[8.338, 0.208, 10.325], [5.591, 6.336, 4.139], [0.294, 9.244, 3.275], [2.901, 3.708, 6.137], [6.072, 10.188, 8.36], [6.011, 8.873, 5.598], [0.921, 0.751, 9.291], [0.965, 3.932, 8.321], [2.72, 6.232, 9.845], [9.962, 6.422, 7.059], [7.968, 0.912, 5.648], [4.504, 4.173, 8.848], [10.0, 2.894, 10.634], [1.551, 2.923, 2.693]], "O": [[1.31, 10.321, 4.551], [0.37, 2.299, 4.043], [2.466, 5.511, 5.73], [4.49, 2.592, 10.217], [1.774, 0.646, 0.297], [4.393, 7.623, 5.014], [7.572, 9.845, 5.567], [9.92, 0.185, 9.411], [2.925, 1.913, 5.358], [7.642, 9.436, 9.064], [4.977, 5.704, 7.642], [10.5, 5.316, 8.44], [4.284, 0.049, 8.063], [8.379, 3.292, 3.201], [1.541, 7.747, 3.824], [0.048, 2.801, 1.575], [10.365, 5.699, 2.637], [7.824, 0.781, 3.635], [4.849, 6.61, 2.445], [6.86, 7.27, 5.23], [1.374, 9.493, 9.434], [10.151, 8.218, 7.133], [9.402, 4.733, 0.184], [3.318, 9.601, 2.666], [6.495, 3.801, 9.116], [5.618, 8.539, 7.404], [1.548, 0.553, 7.537], [10.196, 5.911, 5.311], [9.461, 8.529, 3.966], [5.603, 1.379, 1.586], [4.083, 10.109, 0.289], [8.09, 9.723, 0.89], [3.11, 7.635, 0.719], [1.41, 5.722, 0.296], [6.712, 4.321, 1.129], [1.096, 3.243, 6.612], [5.647, 2.01, 4.681], [7.408, 5.495, 3.667], [6.513, 0.858, 7.054], [0.529, 8.543, 1.479], [3.117, 2.123, 2.367], [6.142, 9.377, 2.936], [2.174, 4.676, 3.053], [2.61, 4.765, 8.516], [8.484, 6.937, 1.444], [7.949, 2.804, 6.046], [6.785, 1.018, 9.649], [7.229, 6.358, 9.599], [4.287, 3.082, 7.256], [10.138, 10.668, 2.477], [8.192, 5.777, 7.217], [0.791, 2.635, 9.615], [4.144, 5.224, 10.563], [5.899, 7.876, 0.232], [9.79, 0.551, 5.923], [3.009, 7.55, 8.66], [5.185, 4.679, 4.852], [9.752, 7.602, 9.979], [8.519, 1.882, 0.713], [2.491, 8.564, 6.421], [4.696, 10.345, 5.062], [8.986, 2.985, 8.952]], "Sn": [[3.662, 1.297, 0.695], [8.443, 4.958, 2.024], [4.548, 1.246, 6.432], [6.466, 2.595, 0.115], [7.833, 8.06, 10.569], [1.04, 5.867, 4.184], [5.781, 0.531, 3.375], [4.753, 8.545, 1.645], [0.925, 1.286, 5.757], [3.573, 6.889, 6.87], [2.105, 9.375, 0.514], [8.455, 4.9, 9.026], [10.56, 6.722, 0.841], [6.877, 3.695, 4.653], [9.541, 1.718, 2.759], [2.94, 9.102, 4.576]], "Zn": [[6.585, 6.82, 7.611], [3.156, 5.716, 1.673], [7.37, 2.355, 7.998], [10.295, 9.083, 8.819], [8.616, 6.86, 4.497], [9.464, 9.36, 5.814], [8.287, 9.616, 2.798], [5.83, 5.913, 0.317], [2.744, 9.598, 8.036]]}}, "run_times": ["melt and quench on the learned potential PET-MAD-S 1.6 (with VASP's single points, to correct its pressure), 6 runs (96 to 104 atoms): 2,732 to 4,824 s each on 16 vCPUs (AMD EPYC).", "r²SCAN+rVV10 relaxation in VASP, 6 runs (96 to 104 atoms): 917 to 1,580 s each on 16 vCPUs (AMD EPYC).", "r²SCAN response to a field in VASP, 4 runs (96 to 104 atoms): 2,402 to 3,878 s each on 16 vCPUs (AMD EPYC).", "r²SCAN+rVV10 force constants in VASP, 4 runs (96 to 104 atoms): 1,593 to 2,580 s each on 16 vCPUs (AMD EPYC, Intel Xeon).", "r²SCAN+rVV10 elastic constants in VASP, 6 runs (96 to 104 atoms): 2,463 to 4,288 s each on 16 vCPUs (AMD EPYC, Intel Xeon).", "HSE06 levels in VASP, 4 runs (96 to 104 atoms): 222 to 572 s each on 16 vCPUs (AMD EPYC, Intel Xeon).", "r²SCAN optical spectrum in VASP, 4 runs (96 to 104 atoms): 1,232 to 3,181 s each on 16 vCPUs (AMD EPYC, Intel Xeon)."]}